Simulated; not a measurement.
{"formula": "LaZn4", "space_group": "Cmcm", "property": "optical response and colour of a metal", "method": {"name": "r²SCAN", "program": "dft", "known_error": "In our tests on 21 metals, its reflectance near 633 nm missed the measured one by 4 percentage points in the median, but by 19 to 28 in copper, TiN and AuAl₂, and in an earlier test by 38 in VN."}, "notes": ["The spectrum is that of independent particles, without local fields or spin–orbit coupling. The free electrons' damping isn't calculated, but taken as 0.1 eV. The transitions between bands are smeared by 0.1 eV, and their lifetimes, which would smooth peaks and dips, are left out.", "A reflectance is a flat surface's at normal incidence, and the colour is that of its mirror reflection in daylight. They and ε are means over polarisations. The film is free-standing and has that mean ε, and the sunlight is AM1.5G. The sphere is far smaller than the wavelength, and a value for a range is a mean over photon energy.", "r²SCAN misplaces the f levels of La, so the transitions from or to them are unreliable.", "The lowest plasmon is taken as the first energy at which ε₁ rises through zero with an ε₂ under 2, or under 5 if that zero is sharp. The strongest peak of energy loss can lie far higher. Over 8 eV ε₁ often grazes zero, so the plasmon can be many eV wide, and another zero could have counted. Its energy hasn't been tested against measurement."], "values": {"unscreened_plasma_energy_of_free_electrons_eV": 3.93, "least_unscreened_plasma_energy_over_polarisations_eV": 3.7, "polarisation_of_plasmon_and_onset": "along c", "lowest_plasmon_eV": 12.51, "interband_onset_eV": null, "reflectance_percent": {"450 nm": 58, "550 nm": 56, "633 nm": 58, "650 nm": 58}, "permittivity_at_633_nm": {"ε1": -4.9, "ε2": 18}, "interband_ε2": {"0.5 eV": 108, "0.75 eV": 66, "1 eV": 39, "1.25 eV": 28, "1.5 eV": 19, "2 eV": 17, "3 eV": 8.0, "5 eV": 8.5}, "plasmonic_quality_−ε1/ε2_at_633_nm": 0.28, "colour_CIELAB": {"L*": 80, "a*": 1, "b*": -1, "C*": 1}, "sunlight_absorbed_by_an_opaque_piece_percent": 35, "daylight_through_a_10_nm_film_percent": 26, "width_of_hyperbolic_range_eV": 0.0, "absorption_of_a_small_sphere_in_water_um2_per_um3": {"400 to 700 nm": 21, "700 to 1350 nm": 5.1}, "mean_interband_ε2_from_800_to_2500_nm": 48}, "structure": {"cell": {"a": 6.264, "b": 10.225, "c": 6.041}, "sites": [["La", "4c", 0, 0.2322, 0.25], ["Zn", "4c", 0, 0.649, 0.25], ["Zn", "4c", 0, 0.8923, 0.25], ["Zn", "8e", 0.2844, 0, 0]], "relaxed_in": "r²SCAN", "starting_structure": "a measured one from the Crystallography Open Database"}, "ground_state": {"method": "r²SCAN", "program": "dft", "energy_above_hull_meV_per_atom": 0, "magnetic_order": "none"}, "notes_on_the_results": {"notes": ["The free electrons' plasma energy is 3.93 eV (3.7 along a, 3.8 along b and 4.3 along c). The plasmon is given for light polarised along c, where the crystal conducts best. With the transitions between bands, the lowest plasmon lies at 12.51 eV, where that polarisation's ε₁ rises through zero and ε₂, with the free electrons' part, is 0.56.", "Up to 8 eV, the mean ε₂ of the transitions between bands has a local peak of 10 at 3.8 eV. For light polarised along c, the ε₂ of the transitions between bands is already over 1 at 0.3 eV, the lowest energy that is looked at, so no onset is given. A clear window, in which it stays under 1 just above the plasmon, is looked for only where the plasmon lies under 5 eV.", "At 633 nm, depending on the polarisation, it reflects 58% along a, 55% along b and 60% along c, a contrast of 5 points.", "Between 0.5 and 5 eV, a small sphere of it in water absorbs with its most prominent peak at 3.10 eV, where its cross-section for each volume is 44 μm² per μm³ and ε is −2.3 + 6.1i for the polarisation that absorbs most. By 5 eV that cross-section has risen further, to 63. The sphere's plasmon needs ε₁ near −3.5 and a small ε₂.", "From 3.27 eV to 3.81 eV, ε₁ is negative for one polarisation and positive for another. But to count as hyperbolic it has to be larger in size than ε₂ in both, and no such range is 0.05 eV wide. Within that stretch it comes nearest at 3.71 eV, where ε is 1.2 + 11i along a, −1.1 + 10i along b and −0.50 + 10i along c."]}, "run_times": {"this_property": ["r²SCAN single point with independent-particle optics (10 atoms, 300 k-points, 81 empty bands): 47 min on 4 vCPUs (AMD EPYC)."]}}